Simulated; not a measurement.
{"molecule": "Ca(OH)2", "what": "The cross section and rate for the ionisation of dihydroxocalcium by electrons, with its polarisability, in the gas", "formula": "H2CaO2", "ligands": {"OH": "hydroxo"}, "about": "Each species is calculated as one molecule in vacuum, in its lowest form found. Molecules are chosen to fill series, and some have never been made.", "series": ["The ions of M(OH)2, in the gas", "The ions of CaX2, in the gas"], "method": {"structure": "The lowest form found of the neutral, a singlet, from starts that the learned potential OrbMol-v2 proposed. It was relaxed in ωB97X-D3(BJ), in PySCF.", "cross_section": "The binary-encounter-Bethe (BEB) model of Kim and Rudd (Phys. Rev. A 50, 3954), a formula with no fitted constant, on the binding and kinetic energies of Hartree–Fock orbitals from PySCF 2.15.1. Those are in def2-TZVP. The level with the largest share (99%) of the orbital that ωB97X-D3(BJ)'s ion lacks is moved to ωB97M-V's vertical ionisation energy, as is any that lies above that, and the others keep Hartree–Fock's energies, which are often too deep. The rates depend strongly on those levels, so they're rougher than the peak. It's the total over all the ions that a collision gives, but leaves out excitation followed by autoionisation. Orbitals of like energies are listed together. Atoms beyond Ne have that basis uncontracted, and SBKJC core potentials, after Huo and Kim (Chem. Phys. Lett. 319, 576). Ionisation from those cores is left out.", "on_G₀W₀'s_levels": "The same sum, on ωB97X-D3(BJ)'s orbitals in that basis, with their binding energies from PySCF's G₀W₀ (density-fitted, by analytic continuation), and with no level moved. Each estimates a band of the photoelectron spectrum, without spin–orbit coupling, though beyond about 20 eV a real band often breaks up into satellites. Levels that DFT puts deeper than 40 eV only keep DFT's energies, and are marked so. A level's make-up is Löwdin's, in the free atoms' orbitals.", "dipole_and_polarisability": "ωB97M-V without its VV10 term, in PySCF, with all electrons in x2c-TZVPPall and diffuse functions. The polarisability is the electronic part alone, from the dipole in small static fields."}, "checks_against_measurements": ["On 13 measured peak cross sections of main-group molecules (etchants, CO2 and halides of Si, Ga, Ge and Sn), BEB on Hartree–Fock's levels is off by a mean of 1.54 Å² (20.6%), and it misses the limits that were set beforehand (20% in values, 50% in their differences, and 85% of those with the right sign). Its mean signed error is -9.8%, and its largest is 3.71 Å². Its differences between related molecules are 38% off, and 10 of the 11 that are clearly not zero have the right sign. On those 13, BEB on G₀W₀'s levels is off by 22.7%, and misses the limits too. On 7 more (alcohols, oxides of nitrogen and C2H2), which are too few to judge, the two are off by 12.5% and 20.6%, or 16.1% and 19.5% with a rough value for SiMe4.", "The rates, and the cross sections away from the peak, aren't checked.", "On 240 measured photoelectron bands up to 20 eV, of 50 small closed-shell molecules with no metal (matched in order), G₀W₀ is off by a mean of 0.24 eV (1.6%) and at most 1.0 eV, which passes the limit of 3% that was set beforehand. On 58 measured first bands of closed shells, many with heavy atoms, G₀W₀ is off by a mean of 0.15 eV (1.3%) and at most 0.5 eV, which passes the limit of 3% that was set beforehand. Radicals' aren't checked.", "On 16 measured polarisabilities (of hydrides, halides, three metallocenes and OsO4), ωB97M-V is off by a mean of 0.31 Å³ (3.6%), which passes the limit of 6% that was set beforehand, as do its trends. It had no case like this one, so this counts as unchecked."], "vertical_ionisation_energy_eV": {"ωB97M-V": 9.8, "PBE0-D3(BJ)": 9.19, "r²SCAN-D4": 8.87, "B2GP-PLYP-D3(BJ)": 9.67, "CCSD(T)": 9.99}, "Hartree–Fock_orbitals_[binding_eV,kinetic_eV,electrons]": [[11.1, 55.3, 4, "moved to the ionisation energy"], [11.4, 54.3, 4], [15.4, 53.5, 2], [16.4, 50.7, 2], [32.8, 72.9, 4], [556.8, 794.4, 4]], "BEB_cross_section_Å²": {"10 eV": 0.037, "12 eV": 0.51, "15 eV": 1.5, "20 eV": 3.08, "30 eV": 5.13, "50 eV": 6.84, "70 eV": 7.27, "100 eV": 7.15, "200 eV": 5.82, "500 eV": 3.5, "1000 eV": 2.14}, "its_peak": {"eV": 77, "Å²": 7.29}, "BEB_rate_coefficient_for_Maxwellian_electrons_m³_per_s": {"kT = 2 eV": {"value": 2.5e-16, "with_the_methods'_highest_and_lowest_ionisation_energies": [2.3e-16, 4.1e-16]}, "kT = 3 eV": {"value": 1.9e-15, "with_the_methods'_highest_and_lowest_ionisation_energies": [1.8e-15, 2.7e-15]}, "kT = 5 eV": {"value": 1.1e-14, "with_the_methods'_highest_and_lowest_ionisation_energies": [1.1e-14, 1.4e-14]}, "kT = 10 eV": {"value": 5.4e-14, "with_the_methods'_highest_and_lowest_ionisation_energies": [5.3e-14, 6.2e-14]}}, "on_G₀W₀'s_levels": {"G₀W₀_levels_[binding_eV,kinetic_eV,electrons,make-up]": [[10.0, 56.1, 4, "98% O 2p"], [10.3, 54.8, 4, "97% O 2p"], [14.3, 55.8, 2, "76% O 2p"], [15.3, 52.1, 2, "75% O 2p"], [28.3, 73.5, 4, "78% O 2s"], [520.4, 793.9, 4, "100% O 1s", "DFT's"]], "BEB_cross_section_Å²": {"10 eV": 0.00414, "12 eV": 0.68, "15 eV": 1.77, "20 eV": 3.51, "30 eV": 5.66, "50 eV": 7.46, "70 eV": 7.88, "100 eV": 7.72, "200 eV": 6.26, "500 eV": 3.74, "1000 eV": 2.28}, "its_peak": {"eV": 76, "Å²": 7.9}, "BEB_rate_coefficient_for_Maxwellian_electrons_m³_per_s": {"kT = 2 eV": 3.1e-16, "kT = 3 eV": 2.3e-15, "kT = 5 eV": 1.3e-14, "kT = 10 eV": 6e-14}, "agreement": "Its first level, at 9.98 eV, is 2% above ωB97M-V's vertical ionisation energy. Its peak is 8% above that on Hartree–Fock's levels, and its rate at kT = 3 eV is 18% above theirs."}, "in_ωB97M-V": {"dipole_moment_D": 0.04, "mean_polarisability_Å³": 5.41}, "atoms_in_ωB97X-D3(BJ)_Å": "Ca 0.000 0.000 0.000; O 0.498 0.146 -1.973; H 0.728 0.215 -2.895; O -0.514 -0.154 1.968; H -0.754 -0.228 2.887", "run_times": ["ωB97X-D3(BJ) relaxations of a neutral species, with its vibrations, and its single points in four functionals and with spin–orbit coupling, and its ions at that structure, its Hartree–Fock orbitals and its dipole in small fields, in PySCF (5 atoms): 122 s on 4 vCPUs (AMD EPYC).", "ωB97X-D3(BJ) single points of a neutral and its cation, with the neutral's Hartree–Fock orbitals and G0W0 levels, in PySCF (5 atoms): 14 s on 4 vCPUs (AMD EPYC)."]}